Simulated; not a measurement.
{"material": "amorphous SiO₂/largely crystalline HfO₂ with an oxide layer of 75% Lu and 25% Be", "family": "dipole layers between amorphous silica and largely crystalline hafnia", "design": {"dopant": "Lu", "codopant": "Be", "share": 25}, "added_cations_1e14_per_cm2": {"Be": 1.81, "Lu": 5.44}, "method": "Learned potentials made this structure. NEP89 quenched the two films, and PET-MAD relaxed them, and then, with every mass set to 25 u, melted the middle of the stack at 5000 K, held it at 3200 K for 4.5 ps, cooled it to 1400 K in 9 ps and then to 100 K, and relaxed it. r²SCAN at 500 eV (PAW, Γ point, dipole correction) then relaxed it for up to 12 steps, towards 0.12 eV/Å. Atoms tagged 0 stayed where the potentials put them, and those tagged 2 moved as one body. The undoped stacks' and crystalline oxides' values were calculated beforehand in the DFT code, with the same PAW files. A threshold shift is the vacuum step of a blank, which is the same stack with a layer of HfO₂, less this stack's.", "check_against_measurements": "This method missed its check: for six elements, differences between mean shifts were 0.32 V off, where 0.25 was allowed and predicting no change gives 0.44. That supports a large change's direction, and not its size. The other quantities are unchecked. No measured shift was compared for Be. No measured shift was compared for Lu.", "limits": "There is no silicon channel, gate metal or fixed charge, and the layer was put at the interface by hand. The potentials have no explicit long-range electrostatics. PET-MAD's energies favour large dipoles more than r²SCAN's do, so it probably exaggerates differences between layers. The slab's free faces can set its gap. The melt's height is fixed by an assumed volume for each oxide, which the added thickness mostly repeats.", "note": "This is one small glass. Its step scatters from glass to glass by 0.6 to 1.2 V, depending on the layer, so only the mean of many is a prediction. A state's shares are as the DFT code divides it among the atoms, and another division would give other shares.", "zero_of_the_shifts": "The blank only adds HfO₂ to HfO₂, which should shift nothing, yet its vacuum step lies 0.26 ± 0.05 V from that of the stack with no layer, for an unknown cause. So the zero of these shifts is unsure by about that much, and those from the blank were mostly more negative than the measured ones. This layer's mean shift is negative from the blank and positive from the stack with no layer, so the calculation doesn't show which way it moves a threshold.", "threshold_shift_of_all_cells_V": {"mean": -0.246, "standard_error": 0.077, "cells": 128, "mean_from_the_stack_with_no_layer": 0.019}, "r2SCAN": {"vacuum_step_hafnia_less_silica_eV": -0.736, "slab_gap_eV": 4.265, "highest_filled_state_shares": {"O": 0.91, "Si": 0.01, "Hf": 0.02, "Lu": 0.05, "Be": 0.02}, "lowest_empty_state_shares": {"O": 0.4, "Si": 0.0, "Hf": 0.6, "Lu": 0.0, "Be": 0.0}, "threshold_shift_V": -1.267, "largest_force_left_eV_per_angstrom": 0.115, "dopants": {"Be": {"effective_coordination_number": 2.95, "oxygen_bond_angstrom": 1.55, "share_of_its_oxygens_on_Si": 0.67, "share_of_its_oxygens_on_Hf": 0.17}, "Lu": {"effective_coordination_number": 5.23, "oxygen_bond_angstrom": 2.227, "share_of_its_oxygens_on_Si": 0.46, "share_of_its_oxygens_on_Hf": 0.54}}, "Si_O_Si_bridges": 42, "oxygens_on_one_Si": 12, "O_O_bonds": 0}, "structure_from_the_learned_potentials": {"cell_angstrom": [10.5, 10.5, 29.0], "elements": "O O Si O Si Si Si O O O O Si O O O O O O O Si O Si O Si O Si Si O O Si O Si O O O O O Si O O Si O Si Si O O Si O O O O Si Si O O O Si O Si O O O O O O O O Si O Si Si O Hf O O Hf O Hf O O Hf O Hf O O O O O Hf Hf O O Hf O O O O Hf O O Hf O O O O O O O Hf Hf O O O O Hf O Hf O Hf Hf O O Hf Hf Hf O O Hf O O Hf O Hf O O O O Hf O Hf O O O O Lu O Lu O O Lu O O O O O O Lu O Be Be Lu Lu O", "tags": "0111000110110110100101010110110110111100010001011111101100011000100111012211111112222121122112112121121111221221212222211222112122222111221121211111111111111111111", "positions_angstrom": [[1.367, 3.552, 9.062], [10.121, 3.576, 11.073], [6.983, 4.732, 9.488], [4.998, 4.263, 12.727], [2.68, 0.043, 7.267], [1.785, 3.06, 7.566], [7.221, 2.867, 5.951], [2.119, 0.837, 13.7], [8.792, 9.28, 10.969], [1.906, 1.447, 7.499], [4.31, 1.922, 12.222], [3.898, 8.417, 12.361], [5.672, 4.278, 8.654], [10.403, 8.111, 14.111], [5.032, 7.399, 12.918], [3.459, 10.0, 8.613], [2.682, 3.704, 13.858], [0.466, 3.497, 6.641], [2.461, 7.602, 8.593], [0.831, 0.873, 12.724], [6.526, 1.433, 5.55], [0.945, 7.46, 13.004], [8.234, 2.994, 7.303], [7.711, 10.419, 10.469], [9.153, 5.465, 6.573], [6.533, 4.656, 12.366], [6.447, 7.355, 13.734], [6.089, 9.77, 6.784], [8.612, 1.276, 10.82], [5.333, 0.652, 12.484], [8.081, 5.749, 8.892], [10.4, 9.002, 10.866], [1.22, 1.732, 11.39], [5.876, 3.805, 6.164], [3.244, 9.023, 18.077], [0.291, 7.541, 11.481], [6.512, 5.372, 10.913], [1.196, 3.2, 10.673], [10.291, 7.312, 7.886], [7.688, 7.738, 7.361], [4.943, 3.433, 7.475], [2.317, 10.045, 15.985], [8.811, 6.591, 7.694], [9.366, 3.856, 6.421], [3.839, 0.305, 6.119], [3.8, 8.339, 10.741], [5.399, 0.698, 6.516], [2.561, 3.856, 11.339], [10.019, 1.116, 13.692], [7.682, 3.464, 12.326], [1.118, 5.959, 13.556], [2.592, 0.983, 15.248], [8.609, 2.9, 11.062], [5.242, 8.067, 8.574], [7.784, 3.384, 9.789], [9.839, 1.551, 17.787], [3.756, 8.474, 9.145], [8.5, 3.417, 5.031], [6.584, 8.789, 7.951], [4.348, 9.906, 12.78], [4.055, 1.707, 15.431], [1.533, 9.385, 6.971], [3.312, 3.668, 7.264], [7.314, 9.8, 9.0], [6.29, 0.209, 11.211], [0.505, 9.265, 9.363], [5.182, 1.82, 7.706], [2.691, 8.509, 16.547], [6.336, 0.884, 13.727], [3.622, 3.389, 12.537], [1.046, 8.33, 8.149], [0.525, 9.939, 12.036], [8.397, 9.596, 22.434], [4.899, 0.531, 23.961], [4.941, 4.07, 20.255], [3.273, 8.028, 19.876], [3.172, 3.812, 18.323], [6.379, 1.207, 15.704], [8.409, 4.087, 20.321], [0.02, 6.549, 18.839], [10.072, 2.691, 19.77], [10.145, 5.464, 22.153], [1.393, 4.344, 22.438], [3.147, 0.208, 22.15], [3.146, 5.455, 22.143], [4.825, 9.382, 20.203], [10.147, 0.213, 22.142], [8.215, 0.244, 15.898], [1.414, 5.132, 18.513], [6.647, 6.931, 23.535], [1.395, 0.53, 23.963], [4.844, 4.92, 16.597], [4.943, 0.036, 18.419], [1.393, 2.972, 23.912], [1.392, 4.057, 20.294], [8.326, 1.544, 19.865], [4.892, 2.973, 23.916], [8.345, 0.145, 18.361], [3.145, 2.929, 21.956], [6.343, 7.411, 15.351], [6.642, 2.734, 19.761], [8.394, 5.783, 23.969], [3.253, 1.132, 18.25], [2.992, 6.368, 18.794], [8.742, 5.792, 16.641], [1.258, 1.537, 19.78], [10.146, 8.186, 21.955], [6.646, 8.184, 21.952], [8.494, 5.446, 18.663], [10.147, 6.934, 23.54], [4.896, 5.782, 23.957], [5.378, 9.994, 16.365], [10.147, 2.937, 21.954], [6.509, 1.39, 17.895], [3.147, 6.928, 23.531], [3.146, 8.181, 21.947], [10.148, 1.68, 23.536], [6.648, 0.212, 22.144], [6.647, 1.678, 23.54], [3.141, 2.485, 19.819], [1.438, 8.98, 20.264], [8.398, 0.53, 23.962], [1.396, 9.595, 22.434], [3.147, 1.678, 23.54], [10.065, 8.231, 19.828], [10.08, 4.06, 18.317], [8.396, 8.225, 23.908], [4.914, 5.349, 18.648], [4.896, 8.223, 23.905], [8.398, 2.972, 23.91], [4.896, 4.34, 22.437], [6.647, 5.459, 22.146], [8.397, 4.347, 22.44], [7.434, 2.993, 15.593], [8.413, 9.435, 20.287], [1.589, 5.006, 16.544], [1.399, 8.224, 23.906], [4.898, 9.594, 22.434], [5.001, 1.529, 19.973], [6.677, 7.943, 19.823], [1.398, 5.782, 23.964], [10.014, 9.474, 18.234], [6.641, 2.933, 21.959], [6.806, 4.118, 18.297], [8.922, 9.679, 14.103], [6.947, 5.725, 13.566], [0.099, 6.245, 15.622], [6.737, 9.343, 18.41], [2.439, 8.109, 12.971], [9.648, 2.408, 15.625], [6.605, 6.533, 18.258], [7.466, 8.477, 13.27], [4.973, 6.849, 20.135], [10.476, 4.054, 14.676], [1.506, 1.898, 16.089], [1.316, 7.735, 16.593], [3.19, 3.705, 16.105], [8.399, 6.909, 20.06], [5.299, 8.468, 15.927], [1.213, 4.448, 13.889], [6.843, 5.116, 15.932], [1.218, 0.418, 17.911], [3.925, 7.848, 15.83]]}, "structure_after_r2SCAN": {"cell_angstrom": [10.5, 10.5, 29.0], "elements": "O O Si O Si Si Si O O O O Si O O O O O O O Si O Si O Si O Si Si O O Si O Si O O O O O Si O O Si O Si Si O O Si O O O O Si Si O O O Si O Si O O O O O O O O Si O Si Si O Hf O O Hf O Hf O O Hf O Hf O O O O O Hf Hf O O Hf O O O O Hf O O Hf O O O O O O O Hf Hf O O O O Hf O Hf O Hf Hf O O Hf Hf Hf O O Hf O O Hf O Hf O O O O Hf O Hf O O O O Lu O Lu O O Lu O O O O O O Lu O Be Be Lu Lu O", "tags": "0111000110110110100101010110110110111100010001011111101100011000100111012211111112222121122112112121121111221221212222211222112122222111221121211111111111111111111", "positions_angstrom": [[1.367, 3.552, 9.062], [10.152, 3.462, 11.052], [7.015, 4.687, 9.469], [5.039, 4.075, 12.644], [2.68, 0.043, 7.267], [1.785, 3.06, 7.566], [7.221, 2.867, 5.951], [2.196, 0.654, 13.55], [8.803, 9.175, 10.935], [1.906, 1.447, 7.499], [4.354, 1.73, 12.112], [3.959, 8.284, 12.348], [5.672, 4.278, 8.654], [10.454, 7.849, 13.981], [5.109, 7.231, 12.802], [3.459, 10.0, 8.613], [2.723, 3.476, 13.726], [0.466, 3.497, 6.641], [2.461, 7.602, 8.593], [0.871, 0.757, 12.65], [6.526, 1.433, 5.55], [1.016, 7.258, 12.869], [8.234, 2.994, 7.303], [7.724, 10.33, 10.473], [9.153, 5.465, 6.573], [6.563, 4.503, 12.309], [6.532, 7.188, 13.608], [6.089, 9.77, 6.784], [8.612, 1.186, 10.782], [5.378, 0.489, 12.456], [8.081, 5.749, 8.892], [10.405, 8.9, 10.835], [1.222, 1.583, 11.284], [5.876, 3.805, 6.164], [3.442, 8.64, 17.832], [0.35, 7.422, 11.353], [6.542, 5.287, 10.898], [1.216, 3.085, 10.636], [10.291, 7.312, 7.886], [7.688, 7.738, 7.361], [4.943, 3.433, 7.475], [2.452, 9.761, 15.769], [8.811, 6.591, 7.694], [9.366, 3.856, 6.421], [3.839, 0.305, 6.119], [3.824, 8.334, 10.73], [5.399, 0.698, 6.516], [2.631, 3.675, 11.24], [10.092, 1.03, 13.63], [7.702, 3.324, 12.273], [1.211, 5.732, 13.326], [2.704, 0.729, 15.095], [8.636, 2.806, 11.019], [5.242, 8.067, 8.574], [7.835, 3.343, 9.746], [9.981, 1.144, 17.631], [3.756, 8.474, 9.145], [8.5, 3.417, 5.031], [6.584, 8.789, 7.951], [4.438, 9.737, 12.859], [4.16, 1.462, 15.239], [1.533, 9.385, 6.971], [3.312, 3.668, 7.264], [7.314, 9.8, 9.0], [6.281, 0.042, 11.165], [0.505, 9.265, 9.363], [5.182, 1.82, 7.706], [2.851, 8.22, 16.299], [6.462, 0.768, 13.606], [3.681, 3.191, 12.429], [1.046, 8.33, 8.149], [0.488, 9.802, 12.044], [8.548, 9.157, 22.198], [5.05, 0.092, 23.725], [5.06, 3.646, 20.043], [3.415, 7.644, 19.639], [3.321, 3.434, 18.103], [6.548, 0.999, 15.585], [8.586, 3.669, 20.09], [0.169, 6.132, 18.645], [10.21, 2.273, 19.542], [10.295, 5.025, 21.916], [1.543, 3.906, 22.202], [3.298, -0.231, 21.913], [3.296, 5.016, 21.907], [4.985, 8.968, 19.975], [10.298, -0.226, 21.905], [8.323, -0.022, 15.728], [1.544, 4.724, 18.3], [6.797, 6.492, 23.298], [1.545, 0.091, 23.726], [4.963, 4.651, 16.407], [5.084, -0.326, 18.229], [1.543, 2.533, 23.676], [1.527, 3.632, 20.06], [8.47, 1.128, 19.682], [5.042, 2.534, 23.68], [8.481, -0.253, 18.161], [3.295, 2.49, 21.72], [6.5, 7.257, 15.225], [6.782, 2.326, 19.554], [8.544, 5.344, 23.732], [3.388, 0.745, 18.046], [3.097, 5.971, 18.63], [8.912, 5.477, 16.48], [1.4, 1.126, 19.58], [10.296, 7.747, 21.719], [6.796, 7.746, 21.715], [8.639, 5.041, 18.469], [10.297, 6.495, 23.304], [5.047, 5.343, 23.721], [5.484, 9.777, 16.17], [10.298, 2.498, 21.718], [6.668, 1.048, 17.752], [3.297, 6.489, 23.294], [3.297, 7.742, 21.711], [10.298, 1.241, 23.3], [6.798, -0.227, 21.908], [6.798, 1.239, 23.303], [3.279, 2.088, 19.599], [1.583, 8.585, 20.013], [8.548, 0.091, 23.726], [1.546, 9.156, 22.197], [3.297, 1.239, 23.304], [10.211, 7.824, 19.591], [10.216, 3.634, 18.041], [8.546, 7.786, 23.671], [5.042, 4.956, 18.468], [5.046, 7.784, 23.669], [8.549, 2.533, 23.673], [5.046, 3.901, 22.201], [6.798, 5.02, 21.91], [8.547, 3.908, 22.203], [7.566, 2.781, 15.507], [8.546, 9.018, 20.043], [1.727, 4.722, 16.336], [1.549, 7.785, 23.67], [5.048, 9.155, 22.197], [5.134, 1.123, 19.783], [6.819, 7.554, 19.567], [1.549, 5.344, 23.727], [10.137, 9.059, 18.002], [6.792, 2.494, 21.722], [6.919, 3.758, 18.137], [9.04, 9.496, 13.908], [7.004, 5.557, 13.488], [0.216, 5.988, 15.455], [6.869, 8.956, 18.15], [2.486, 7.952, 12.907], [9.791, 2.253, 15.576], [6.75, 6.151, 17.995], [7.552, 8.291, 13.112], [5.125, 6.453, 19.891], [10.56, 3.858, 14.506], [1.625, 1.616, 15.965], [1.478, 7.456, 16.396], [3.332, 3.435, 15.907], [8.533, 6.512, 19.83], [5.418, 8.277, 15.734], [1.296, 4.24, 13.73], [6.962, 4.954, 15.81], [1.346, 0.014, 17.724], [4.066, 7.626, 15.5]]}, "run_times": ["melt and quench of 2 cells with the learned potential PET-MAD, 64 runs (163 atoms): 2,660 to 5,688 s each on 4 vCPUs (AMD EPYC, Intel Xeon).", "r²SCAN relaxation, 128 runs (163 atoms): 134 to 571 s each on 16 vCPUs (AMD EPYC, Intel Xeon).", "HSE06 single point, 4 runs (163 atoms): 427 to 854 s each on 16 vCPUs (AMD EPYC, Intel Xeon)."]}